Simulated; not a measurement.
{"formula": "VB4O7", "space_group": "Cmcm", "property": "effective masses", "method": {"name": "r²SCAN+U without spin–orbit coupling or phonons, as the bare bands' conductivity masses, averaged over each edge's carriers at 300 K", "program": "The DFT code and BoltzTraP2 26.3.1", "known_error": "We have no test on magnets or on bands as narrow as its electrons' and holes', whose masses depend strongly on the functional and the U, and whose real carriers often hop as small polarons."}, "notes": ["A carrier's mass is the harmonic mean over directions.", "The distance to the next band is the least at one k-point, among the states within 0.1 eV of the edge.", "The moments are held in their order, which a real crystal may have lost at 300 K. Another order, even of nearly the same energy, can halve or double a heavy mass.", "Values are capped at 50 mₑ. A heavier mass is only rough, and the interpolation's noise can make it far too light.", "These masses can depend strongly on the U, and with the same U two codes differed by a quarter in one of our tests. Real carriers in such a crystal may hop as small polarons, which are left out.", "The remaining notes are on the crystal's structure and ground state.", "In our tests on oxides, the gap in r²SCAN with a U missed measured ones by 0.5 eV on average, and was about as often too wide as too narrow.", "r²SCAN+U can choose the wrong magnetic order, or give one to a crystal that really has none."], "structure": {"cell": {"a": 10.969, "b": 6.434, "c": 5.266}, "sites": [["V", "4c", 0, 0.2393, 0.25], ["B", "8e", 0.2056, 0, 0], ["B", "8g", 0.1174, 0.6906, 0.25], ["O", "4c", 0, 0.5801, 0.25], ["O", "8g", 0.2193, 0.5249, 0.25], ["O", "16h", 0.131, 0.1824, 0.5269]], "relaxed_in": "r²SCAN+U (U = 1 eV on V)", "starting_structure": "a calculated one from the Alexandria database"}, "values": {"electron_mass_mₑ": 12, "electron_masses_by_direction_mₑ": {"along a": 7.8, "along b": 8.9, "along c": "over 50"}, "electron_density_of_states_mass_mₑ": 6.8, "effective_density_of_conduction_states_at_300_K_per_cm3": 4.4e+20, "distance_to_the_next_conduction_band_of_its_spin_eV": 0.0, "hole_mass_mₑ": "over 50", "hole_masses_by_direction_mₑ": {"along b": 50, "along a": "over 50", "along c": "over 50"}, "hole_density_of_states_mass_mₑ": 19, "effective_density_of_valence_states_at_300_K_per_cm3": 2.1e+21, "distance_to_the_next_valence_band_of_its_spin_eV": 0.02}, "ground_state": {"method": "r²SCAN+U", "program": "dft", "energy_above_hull_meV_per_atom": 45, "magnetic_order": "antiferromagnetic"}, "notes_on_the_results": {"notes": ["Electrons: 7.75 mₑ along a, 8.88 along b and 130 along c, with a harmonic mean of 12.0. Their density-of-states mass, with all bands and valleys, is 6.76 mₑ. At the edge's own wavevector, the next band of its spin lies 0.13 eV higher. Among the states within 0.1 eV of the edge, that vertical distance falls to zero.", "Holes: 49.6 mₑ along b, 86 along a and 180 along c, with a harmonic mean of 80. Their density-of-states mass, with all bands and valleys, is 19.2 mₑ. At the edge's own wavevector, the next band of its spin lies 0.14 eV lower. Among the states within 0.1 eV of the edge, that vertical distance falls to about 0.02 eV.", "The magnetic cell is twice as large as the crystal's primitive cell. That folds the bands, so the next band can be the same one, brought from another wavevector."]}, "run_times": {"this_property": ["r²SCAN+U single point with band energies, 4 runs (48 atoms, 128 k-points, spin-polarised): from 42 s (bands at 44 k-points) to 2.6 min (bands at 320 k-points) on 16 vCPUs (AMD EPYC), summing to 6.6 min.", "BoltzTraP2, band interpolation and Boltzmann transport (48 atoms, 16 bands, 110 irreducible k-points): 6 s on 4 vCPUs (AMD EPYC).", "Together these used 1.8 vCPU-hours."]}}